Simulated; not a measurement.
{"formula": "RbZnCl3", "space_group": "Cmc2_1", "property": "spin–orbit splittings at the band edges", "method": {"name": "r²SCAN with spin–orbit coupling", "program": "dft", "known_error": "In our tests on 11 semiconductors with no atom heavier than tellurium, r²SCAN's split-off energies were typically 5% under the measured ones (in Carrier and Wei, arXiv:cond-mat/0403409), while its gaps are usually too narrow, and its spin splittings have had only one test against measurement (Sakano et al., arXiv:1205.3005)."}, "notes": ["The bands, and so the gap, were made self-consistent with spin–orbit coupling, with no atom moved.", "The remaining notes are on the crystal's structure and ground state.", "The gap of a halide in r²SCAN+rVV10 is typically 25 to 35% too narrow, by our tests."], "caution": "Some of these results are doubtful; see the notes after them.", "values": {"r²SCAN_gap_without_the_coupling_eV": 5.04, "r²SCAN_gap_with_the_coupling_eV": 5.03, "valence_top_at": "Γ", "conduction_bottom_at": "Γ", "valence_spin_splitting_meV": 0, "valence_spin_splitting_coefficient_α_eV_Å": "under 0.05", "conduction_spin_splitting_meV": 0, "conduction_spin_splitting_coefficient_α_eV_Å": "under 0.05"}, "structure": {"cell": {"a": 7.265, "b": 12.691, "c": 5.942}, "sites": [["Rb", "4a", 0, 0.1362, 0], ["Zn", "4a", 0, 0.4282, 0.1207], ["Cl", "4a", 0, 0.3992, 0.5062], ["Cl", "8b", 0.2327, 0.1384, 0.5065]], "relaxed_in": "r²SCAN+rVV10", "starting_structure": "a calculated one from the Alexandria database"}, "ground_state": {"method": "r²SCAN+rVV10", "program": "dft", "energy_above_hull_meV_per_atom": 5, "magnetic_order": "none"}, "notes_on_the_results": {"notes": ["Without the coupling, the valence edge at Γ has three levels within 113 meV. With it, the second pair of levels there lies 79 meV lower than the first, and the third 134 meV lower. The closest fit to one threefold level has a split-off energy of 61 meV. That doesn't count as a value, since without the coupling another level lies only 11 meV beyond them, and may be among those pairs.", "Without the coupling, the conduction edge isn't a threefold level that lies clear of the other bands, so it gets no split-off energy.", "Spins at the valence edge: the band's two branches lie within 1 meV of each other. Near Γ they have no splitting that is linear in k, or one with a coefficient under 0.05 eV Å. The fit gives about 0.020, which is too small to be resolved here.", "Spins at the conduction edge: the band's two branches lie within 1 meV of each other. Near Γ they have no splitting that is linear in k, or one with a coefficient under 0.05 eV Å. The fit gives about 0.007, which is too small to be resolved here.", "The remaining notes are on the crystal's structure and ground state.", "The crystal's relaxation began in space group P1 with 10 atoms in the primitive cell, and ended within 0.03 Å of the higher symmetry of space group Cmc2_1."]}, "run_times": {"this_property": ["r²SCAN single point (10 atoms, 36 k-points): 13 s on 4 vCPUs (Intel Xeon).", "r²SCAN single point (10 atoms, 150 k-points): 15 s on 16 vCPUs (Intel Xeon).", "r²SCAN single point with band energies (10 atoms, 36 k-points, bands at 146 k-points): 12 s on 16 vCPUs (Intel Xeon).", "r²SCAN single point with band energies (10 atoms, 36 k-points, bands at 8 k-points): 16 s on 4 vCPUs (Intel Xeon).", "r²SCAN+SOC single point with band energies (10 atoms, 36 k-points, with a search for the band edges over many further k-points): 68 s on 16 vCPUs (Intel Xeon).", "Together these used 27 vCPU-minutes."]}}